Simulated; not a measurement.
{"formula": "LaAgAs2", "space_group": "Pbcm", "property": "surface energy and work function", "of": {"face": "(0 1 0)", "termination": "half a plane of Ag, with 2 As at 1.84 Å beneath it as cut"}, "method": {"name": "r²SCAN on a slab", "program": "dft", "known_error": "In our r²SCAN tests, work functions were 0.2 eV too low on average and up to 0.7 (37 faces of 16 crystals), and five elements' mean surface energies within 21% of measurement; compounds' are untested."}, "notes": ["The surface stress is rough: in our test on one face of a metal, it went from 0.8 to 1.9 N/m with the mesh and the thickness.", "The cut leaves half of one plane on each side, and a face that ends in a whole plane can have very different values.", "The slab is bare and stoichiometric. A learned potential (PET-OMat) chose its cut and starting positions, from which r²SCAN relaxed it. A reconstruction may have been missed, and no other thickness was tried."], "values": {"surface_energy_J_per_m2": 1.22, "work_function_eV": 4.01, "tensile_surface_stress_averaged_over_directions_N_per_m": 0.1, "outer_atoms_move_out_from_slab_middle_A": {"Ag": -0.27}}, "structure": {"cell": {"a": 5.866, "b": 21.521, "c": 5.836}, "sites": [["La", "4d", 0.013, 0.114, 0.25], ["La", "4d", 0.4854, 0.8804, 0.25], ["Ag", "4c", 0.2634, 0.25, 0], ["Ag", "4c", 0.7672, 0.25, 0], ["As", "4d", 0.0148, 0.3362, 0.25], ["As", "4d", 0.4856, 0.6649, 0.25], ["As", "8e", 0.2871, 0.0015, 0.5353]], "relaxed_in": "r²SCAN", "starting_structure": "a calculated one from the Materials Project", "slab": {"atoms": 32, "thickness_A": 21.5, "surface_cell": {"a": 5.84, "b": 5.87, "gamma": 90.0}}}, "ground_state": {"method": "r²SCAN", "program": "dft", "energy_above_hull_meV_per_atom": 0, "magnetic_order": "none"}, "notes_on_the_results": {"notes": ["The cut breaks 23.4 Ag–As (2.77 Å), 23.4 La–Ag (3.49 to 3.59 Å) and 11.7 Ag–Ag (2.92 Å) bonds per nm², for the two new faces together.", "Another cut of this face gives 1.27 J/m², as the mean of its two sides.", "Another cut of this face gives 1.18 J/m², as the mean of its two sides."]}, "run_times": {"this_property": ["The learned potential PET-OMat, first guess at the structure, which DFT may not use (32 atoms): 7 s on 4 vCPUs (AMD EPYC).", "The learned potential PET-OMat, screening and relaxations of candidate slabs, 3 runs (at most 112 atoms): from 55 s (1 face) to 3.7 min (12 faces) on 16 vCPUs, summing to 6.2 min.", "r²SCAN relaxation in a fixed cell, 6 runs (cell with vacuum): from 1.9 min (64 atoms, 14 k-points, 5 steps) to 5.6 min (64 atoms, 25 k-points, 7 steps) on 16 vCPUs, summing to 17 min.", "r²SCAN single point, 10 runs: from 1.7 min (32 atoms, 360 k-points) to 5.6 min (64 atoms, 49 k-points, cell with vacuum) on 16 vCPUs, summing to 28 min.", "r²SCAN single point with band energies, 3 runs (64 atoms, 30 k-points, bands at 13 k-points, cell with vacuum): 2.0 to 5.6 min each on 16 vCPUs, summing to 12 min.", "Together these used 17 vCPU-hours.", "These runs were for 6 cuts of its faces together."]}}